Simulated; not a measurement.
{"subject": "A step of wet etching: the Si–Ge bond of Si(OH)F₂–GeH₃, attacked in water by HO₂⁻, as an oxidant, with 3 further water molecules", "context": "The cluster is a free molecule that stands for one site of SiGe, with no lattice to hold it. The etchant is met in the SC-1 clean. Clusters and etchants are crossed systematically, so this needn't be a workable etch, and one step's rate isn't a film's etch rate.", "cluster_smiles": "O[Si:1](F)(F)[GeH3:2]", "etchant_smiles": "[O-:3][OH:4]", "numbered_atoms": "1 is the centre, 2 leaves it, and 3 or an atom like it attacks, and parts from 4. Protons on N, O, S and halogens are free to move, so the names are of the starting forms.", "total_charge": -1, "method": {"search": "A learned potential (OrbMol-v2), with a correction for the solvent that we fitted to DFT, searched at random for the complexes, intermediates and saddles, with protons passing directly or by way of the other molecules. It kept only paths on which the named etchant breaks the named bond, though a water may bind the centre too, and which leave the cluster's other bonds whole. So an attack by another of the molecules, on another bond or on a capping group may be faster. Most of that search ran on a quicker network that we taught to copy the potential, which then refined the lowest. All structures are closed shells, so no path by way of radicals, or of the solid's own electrons and holes, was searched.", "structures_and_vibrations": "B3LYP-D4 in PySCF, in a C-PCM continuum of water with SMD's radii (but at least 2 Å for metals), then converged the lowest candidates, followed each saddle downhill to both its ends by relaxations in short steps, and gave the vibrations, by differences of its forces. Its basis is def2-SVP on H to F, and def2-TZVP on heavier atoms without the main groups' f functions, with diffuse functions on N, chalcogens and halogens. Every structure, vibration and energy here is from DFT or beyond. ", "energies": "Final energies are single points by PySCF, in the def2-TZVPD basis with density fitting, in SMD's continuum of water at 25 °C, with SMD18's radii for Br and I and at least 2 Å for each metal. Elements past Kr have def2's scalar-relativistic core potentials, and there is no other relativity, no spin–orbit coupling and no counterpoise correction. The second continuum is C-PCM, with 1.2 times the van der Waals radii (1.32 Å for H, and at least 2.4 Å for metals) and no surface tensions. The values in a vacuum are on the same structures. There most ions with two or more negative charges don't bind their last electrons, which only the basis holds in. CCSD(T) is a composite estimate of its basis limit in a vacuum, with ωB97M-V's solvation energy added: Hartree–Fock in quadruple zeta, MP2's correlation extrapolated from triple and quadruple zeta (both by PySCF), and Psi4's DLPNO-CCSD(T) less its local MP2 in triple zeta, with its normal cut-offs, but for a tight one on pairs and looser ones on triples. The bases are jun-cc-pV(n+d)Z for H, B to F and Al to Cl, cc-pwCVnZ for the d block, and aug-cc-pwCVnZ less its highest diffuse shell for the heavier p block, with core potentials from Cu on. The d block's outer cores and the heavier p block's d shells are correlated, and other cores are frozen. On 14 small reactions of ours, the local approximation was 0.014 eV (0.6% of their mean size) from canonical CCSD(T) on average, and at most 0.04 eV (3%), and bound every complex a little too weakly.", "charges_and_bond_orders": "Charges, Wiberg's bond orders (both in intrinsic atomic orbitals) and frontier levels are ωB97M-V's in SMD. Atoms are numbered by their lines in that point's own structure, and angles are in degrees.", "free_energies": "A free energy adds to each method's energy the zero-point and thermal terms of a rigid rotor and harmonic oscillator, with Grimme's free-rotor entropy for soft modes, at 1 mol/L. Each state is the lowest arrangement that was found for it, with no symmetry number or entropy of conformers, so values are for one bond. Changes of conformer and of hydrogen bonds, the moves of protons away from an intermediate's centre or within the reactants' and products' complexes, and a metal's uptake of water are all taken to be fast.", "barriers_and_rates": "The barrier is the largest rise in free energy along the path, from the separate reactants, their complex, or any intermediate that is reached before that rise's top. B3LYP-D4, with estimated thermal terms, judges which minima off the path are so reached. But where such a minimum seemed deep enough to raise the barrier, and its way in lay within about 30 kJ/mol of that top, ωB97M-V at 25 °C settles it for all methods. Every method's barrier is along the path that is lowest by ωB97M-V, which needn't be its own lowest. Rates are Eyring's, with no tunnelling or recrossing. The continuum is that of pure water at 25 °C at every temperature, which is a rough stand-in for a hot or concentrated bath, and its own entropy is counted in the energy. Bringing molecules together costs a gas's entropy here, so a barrier from the separate reactants probably grows too fast with temperature, by roughly 15 kJ/mol in 100 K, and these rates give no reliable activation energy. One sort of minimum off the path doesn't count towards the barrier: one with another of the molecules on its centre, if breaking the named bond from there was found to be clearly easier than returning to the path."}, "known_errors": "These calculations missed their check against measurements, in every method. On 31 measured rates of molecules in water, ωB97M-V's barriers are 13 kJ/mol (17%) off on average, which is over a hundredfold in rate. It orders 49 of 53 clearly different pairs of molecules' rates rightly, but its differences are about as far off as the measured ones are large. Against 19 etch rates of Si, Ge and their compounds, each taken as one site's barrier, it's 27 kJ/mol (30%) off, and orders only 16 of 21 clear pairs rightly, so it doesn't predict selectivities. Its 22 activation energies are 30 kJ/mol (51%) too low on average. No molecule tested an oxidation, fluoride's attack on Si, or any bond of Si or Ge but Si–O, and nothing tested HfO₂, ZrO₂, a low-k film or any III–V compound but AlN. For bonds of Ge, ωB97M-V rightly makes SiGe slower than Si in TMAH, but with a barrier 40 kJ/mol (46%) too high. That of Ge in H₂O₂ is 57 (83%) too high, which wrongly makes it slower than Si there, though it really etches far faster. In our oxidations by peroxides, ωB97M-V is on average 14 kJ/mol (about 12% of the barrier) above CCSD(T) at 100 highest saddles whose O–O is over 1.7 Å, by up to 49, but on average level with it at 292 shorter ones. So a barrier with a long O–O is probably too high, and its choice between two mechanisms with unlike O–O lengths is unreliable. The products' complex is the lowest oxidised form that was found, which may lie further steps beyond the last saddle. In our own tests, three new searches in place of the one, with an earlier and less thorough way of following them up, moved 102 barriers by 4 kJ/mol (6%) on average, 13 of them by over 10, and by at most 26. Converging and vibrating the structures again in a triple-zeta basis on every atom moved 21 smaller cases' barriers by 1.2 kJ/mol (1.4%) on average, and by at most 4. The forces leave out the grid's response. Adding it, on a finer grid, moved 34 structures' free energies by 0.3 kJ/mol on average (0.4% of a typical barrier), and by at most 3.", "separate_reactants": {"about": "The zero of every level is the cluster alone at 1 mol/L, and the etchant together with its waters at 1 mol/L, each in the continuum. The etchant's waters are arranged as in a further search, for forms with fewer hydrogen bonds, whose softer vibrations lower the free energy. ", "cluster": {"centre": "Si2", "centre's_charge": 1.66, "centre's_neighbours": [{"atoms": "Si2–Ge5", "group": "GeH₃, which leaves", "length_ang": 2.372, "bond_order": 0.93, "charge": 0.19}, {"atoms": "Si2–O1", "group": "OH", "length_ang": 1.623, "bond_order": 0.81, "charge": -0.9, "hydrogen_bonds_accepted": 0, "angle_from_the_leaving_atom": 111}, {"atoms": "Si2–F3", "group": "F", "length_ang": 1.617, "bond_order": 0.62, "charge": -0.59, "hydrogen_bonds_accepted": 0, "angle_from_the_leaving_atom": 112}, {"atoms": "Si2–F4", "group": "F", "length_ang": 1.617, "bond_order": 0.62, "charge": -0.59, "hydrogen_bonds_accepted": 0, "angle_from_the_leaving_atom": 112}], "highest_filled_eV": -10.792, "lowest_empty_eV": 0.798}, "etchant_with_its_waters": {"molecules": "HO₂⁻ + 3 H₂O", "highest_filled_eV": -8.871, "imaginary_modes_counted_as_real_per_cm": ["54i"]}}, "mechanism": "oxidation in several steps", "lowest_path_found": [{"point": "the reactants' complex", "molecules": "GeSiH₃OF₂⁻ + H₂O₂ + 3 H₂O", "free_energy_at_25_C_kJ_per_mol": {"ωB97M-V": -19.2, "PBE0-D3(BJ)": -22.3, "r²SCAN-D4": -24.0, "LC-ωPBE-D3(BJ)": -17.5, "ωB97M-V in C-PCM": -25.3}, "energy_without_thermal_terms_by_ωB97M-V_kJ_per_mol": -90.9, "centre": "Si2", "centre's_charge": 1.63, "centre's_neighbours": [{"atoms": "Si2–Ge5", "group": "GeH₃, which leaves", "length_ang": 2.379, "bond_order": 0.89, "charge": 0.12}, {"atoms": "Si2–O1", "group": "O", "length_ang": 1.577, "bond_order": 0.98, "charge": -1.03, "hydrogen_bonds_accepted": 3, "angle_from_the_leaving_atom": 117}, {"atoms": "Si2–F3", "group": "F", "length_ang": 1.633, "bond_order": 0.59, "charge": -0.6, "hydrogen_bonds_accepted": 0, "angle_from_the_leaving_atom": 108}, {"atoms": "Si2–F4", "group": "F", "length_ang": 1.633, "bond_order": 0.59, "charge": -0.6, "hydrogen_bonds_accepted": 0, "angle_from_the_leaving_atom": 107}], "imaginary_modes_counted_as_real_per_cm": ["43i"]}, {"point": "held point 1", "what": "No clearly lower saddle was found for this part, in which Si2–O7 forms. So B3LYP-D4 held that bond at a series of lengths, and relaxed each structure from its neighbour, starting from an arrangement that the learned potential had searched for. This is that scan's highest point.", "scan's_lengths_ang": [1.8, 1.89, 2.04, 2.21, 2.38, 2.54, 2.71, 2.87, 3.03, 3.19, 3.35, 3.51], "scan's_B3LYP-D4_energies_above_a_minimum_with_the_bond_whole_kJ_per_mol": [9.1, 11.5, 22.1, 33.5, 41.2, 44.5, 47.0, 48.8, 50.2, 51.3, 52.3, 53.0], "free_energy_at_25_C_kJ_per_mol": {"ωB97M-V": 28.1, "PBE0-D3(BJ)": 25.1, "r²SCAN-D4": 18.6, "LC-ωPBE-D3(BJ)": 32.6, "ωB97M-V in C-PCM": 25.8}, "energy_without_thermal_terms_by_ωB97M-V_kJ_per_mol": -44.0, "centre": "Si2", "centre's_charge": 1.66, "centre's_neighbours": [{"atoms": "Si2–Ge5", "group": "GeH₃, which leaves", "length_ang": 2.377, "bond_order": 0.91, "charge": 0.15}, {"atoms": "Si2–O1", "group": "OH", "length_ang": 1.607, "bond_order": 0.84, "charge": -0.94, "hydrogen_bonds_accepted": 0, "angle_from_the_leaving_atom": 119}, {"atoms": "Si2–F3", "group": "F", "length_ang": 1.619, "bond_order": 0.62, "charge": -0.59, "hydrogen_bonds_accepted": 0, "angle_from_the_leaving_atom": 110}, {"atoms": "Si2–F4", "group": "F", "length_ang": 1.626, "bond_order": 0.6, "charge": -0.59, "hydrogen_bonds_accepted": 0, "angle_from_the_leaving_atom": 109}, {"atoms": "Si2–O7", "group": "O(O)", "length_ang": 3.509, "bond_order": 0, "charge": -0.61, "hydrogen_bonds_accepted": 2, "angle_from_the_leaving_atom": 75}]}, {"point": "intermediate 1", "what": "an adduct", "molecules": "GeSiH₅O₃F₂⁻ + 3 H₂O", "free_energy_at_25_C_kJ_per_mol": {"ωB97M-V": -27.6, "PBE0-D3(BJ)": -24.1, "r²SCAN-D4": -33.7, "LC-ωPBE-D3(BJ)": -18.0, "ωB97M-V in C-PCM": -39.2}, "energy_without_thermal_terms_by_ωB97M-V_kJ_per_mol": -109.4, "centre": "Si2", "centre's_charge": 1.65, "centre's_neighbours": [{"atoms": "Si2–Ge5", "group": "GeH₃, which leaves", "length_ang": 2.416, "bond_order": 0.82, "charge": 0.09}, {"atoms": "Si2–O1", "group": "OH", "length_ang": 1.663, "bond_order": 0.73, "charge": -0.94, "hydrogen_bonds_accepted": 0, "angle_from_the_leaving_atom": 125}, {"atoms": "Si2–F3", "group": "F", "length_ang": 1.72, "bond_order": 0.47, "charge": -0.66, "hydrogen_bonds_accepted": 0, "angle_from_the_leaving_atom": 87}, {"atoms": "Si2–F4", "group": "F", "length_ang": 1.655, "bond_order": 0.57, "charge": -0.61, "hydrogen_bonds_accepted": 0, "angle_from_the_leaving_atom": 122}, {"atoms": "Si2–O7", "group": "O(O)", "length_ang": 1.799, "bond_order": 0.53, "charge": -0.56, "hydrogen_bonds_accepted": 1, "angle_from_the_leaving_atom": 85}]}, {"point": "saddle 1", "what": "Between the two ends of its descents, Ge5–O6 forms, Si2–Ge5 breaks, O6–O7 breaks and H19 moves from O9 to O7.", "unstable_mode_per_cm": "413i", "that_mode_mostly_changes": ["O6–O7", "Ge5–O6"], "free_energy_at_25_C_kJ_per_mol": {"ωB97M-V": 1.3, "PBE0-D3(BJ)": -8.8, "r²SCAN-D4": -40.8, "LC-ωPBE-D3(BJ)": 25.3, "ωB97M-V in C-PCM": -9.4}, "energy_without_thermal_terms_by_ωB97M-V_kJ_per_mol": -74.6, "centre": "Si2", "centre's_charge": 1.75, "centre's_neighbours": [{"atoms": "Si2–Ge5", "group": "GeH₃, which leaves", "length_ang": 2.532, "bond_order": 0.6, "charge": 0.08}, {"atoms": "Si2–O1", "group": "OH", "length_ang": 1.644, "bond_order": 0.75, "charge": -0.94, "hydrogen_bonds_accepted": 0, "angle_from_the_leaving_atom": 102}, {"atoms": "Si2–F3", "group": "F", "length_ang": 1.656, "bond_order": 0.55, "charge": -0.61, "hydrogen_bonds_accepted": 0, "angle_from_the_leaving_atom": 88}, {"atoms": "Si2–F4", "group": "F", "length_ang": 1.68, "bond_order": 0.53, "charge": -0.62, "hydrogen_bonds_accepted": 0, "angle_from_the_leaving_atom": 162}, {"atoms": "Si2–O6", "group": "O(O)", "length_ang": 1.691, "bond_order": 0.68, "charge": -0.58, "hydrogen_bonds_accepted": 0, "angle_from_the_leaving_atom": 73}], "other_changing_bonds": [{"atoms": "Ge5–O6", "length_ang": 2.597, "bond_order": 0.16}, {"atoms": "O6–O7", "length_ang": 1.635, "bond_order": 0.79}]}, {"point": "the products' complex", "molecules": "GeSiH₅O₃F₂⁻ + 3 H₂O", "free_energy_at_25_C_kJ_per_mol": {"ωB97M-V": -497.6, "PBE0-D3(BJ)": -471.6, "r²SCAN-D4": -488.9, "LC-ωPBE-D3(BJ)": -486.6, "ωB97M-V in C-PCM": -501.1}, "energy_without_thermal_terms_by_ωB97M-V_kJ_per_mol": -587.9, "centre": "Si2", "centre's_charge": 1.93, "centre's_neighbours": [{"atoms": "Si2–Ge5", "group": "GeH₃(O), which leaves", "length_ang": 3.126, "bond_order": 0, "charge": 0.82}, {"atoms": "Si2–O1", "group": "OH", "length_ang": 1.675, "bond_order": 0.71, "charge": -0.92, "hydrogen_bonds_accepted": 0}, {"atoms": "Si2–F3", "group": "F", "length_ang": 1.741, "bond_order": 0.46, "charge": -0.63, "hydrogen_bonds_accepted": 1}, {"atoms": "Si2–F4", "group": "F", "length_ang": 1.726, "bond_order": 0.47, "charge": -0.65, "hydrogen_bonds_accepted": 0}, {"atoms": "Si2–O6", "group": "O(Ge)", "length_ang": 1.666, "bond_order": 0.69, "charge": -0.97, "hydrogen_bonds_accepted": 1}, {"atoms": "Si2–O8", "group": "OH", "length_ang": 1.686, "bond_order": 0.67, "charge": -0.89, "hydrogen_bonds_accepted": 1}]}], "barrier": {"at_25_C_kJ_per_mol": {"ωB97M-V": 47.3, "PBE0-D3(BJ)": 47.3, "r²SCAN-D4": 42.6, "LC-ωPBE-D3(BJ)": 50.1, "ωB97M-V in C-PCM": 51.2}, "range_over_the_methods_kJ_per_mol": 8.6, "that_range_as_percent_of_ωB97M-V's_barrier": 18, "by_ωB97M-V_it_runs": "from the reactants' complex to held point 1", "its_parts_by_ωB97M-V_kJ_per_mol": {"energy_in_a_vacuum": 41.1, "the_continuum": 5.8, "zero_point_energy": -3.8, "thermal_enthalpy": -3.7, "minus_T_times_entropy": 7.9}, "the_same_rise_by_the_structures'_B3LYP-D4_kJ_per_mol": 49.2}, "rates": [{"celsius": 25, "barrier_by_ωB97M-V_kJ_per_mol": 47.3, "log10_of_the_rate_per_second_with_1_mol_per_L_of_etchant": {"ωB97M-V": 4.5, "PBE0-D3(BJ)": 4.5, "r²SCAN-D4": 5.3, "LC-ωPBE-D3(BJ)": 4.0, "ωB97M-V in C-PCM": 3.8}, "log10_of_the_dilute_rate_constant_from_the_separate_reactants_by_ωB97M-V_L_per_mol_s": 7.9}, {"celsius": 80, "barrier_by_ωB97M-V_kJ_per_mol": 48.3, "log10_of_the_rate_per_second_with_1_mol_per_L_of_etchant": {"ωB97M-V": 5.7, "PBE0-D3(BJ)": 5.7, "r²SCAN-D4": 6.4, "LC-ωPBE-D3(BJ)": 5.3, "ωB97M-V in C-PCM": 5.1}}], "other_minima": [{"point": "intermediate 2", "what": "an adduct", "molecules": "GeSiH₅O₂F₂⁻ + H₂O₂ + 2 H₂O", "free_energy_at_25_C_kJ_per_mol": {"ωB97M-V": -35.0, "PBE0-D3(BJ)": -30.6, "r²SCAN-D4": -35.7, "LC-ωPBE-D3(BJ)": -30.2, "ωB97M-V in C-PCM": -45.5}, "energy_without_thermal_terms_by_ωB97M-V_kJ_per_mol": -118.4, "centre": "Si2", "centre's_charge": 1.64, "centre's_neighbours": [{"atoms": "Si2–Ge5", "group": "GeH₃, which leaves", "length_ang": 2.394, "bond_order": 0.85, "charge": 0.08}, {"atoms": "Si2–O1", "group": "OH", "length_ang": 1.677, "bond_order": 0.72, "charge": -0.92, "hydrogen_bonds_accepted": 0, "angle_from_the_leaving_atom": 123}, {"atoms": "Si2–F3", "group": "F", "length_ang": 1.811, "bond_order": 0.4, "charge": -0.64, "hydrogen_bonds_accepted": 1, "angle_from_the_leaving_atom": 87}, {"atoms": "Si2–F4", "group": "F", "length_ang": 1.708, "bond_order": 0.48, "charge": -0.66, "hydrogen_bonds_accepted": 0, "angle_from_the_leaving_atom": 93}, {"atoms": "Si2–O10", "group": "OH", "length_ang": 1.683, "bond_order": 0.69, "charge": -0.89, "hydrogen_bonds_accepted": 1, "angle_from_the_leaving_atom": 118}]}], "ways_into_side_wells": [{"from": "the reactants' complex", "to": "intermediate 2", "point": "saddle 2", "what": "Between the two ends of its descents, Si2–O10 forms, H11 moves from O7 to O1 and H15 moves from O10 to O7.", "unstable_mode_per_cm": "107i", "that_mode_mostly_changes": ["Si2–O10"], "free_energy_at_25_C_kJ_per_mol": {"ωB97M-V": 27.0, "PBE0-D3(BJ)": 27.0, "r²SCAN-D4": 19.7, "LC-ωPBE-D3(BJ)": 32.2, "ωB97M-V in C-PCM": 14.5}, "energy_without_thermal_terms_by_ωB97M-V_kJ_per_mol": -46.5, "centre": "Si2", "centre's_charge": 1.63, "centre's_neighbours": [{"atoms": "Si2–Ge5", "group": "GeH₃, which leaves", "length_ang": 2.377, "bond_order": 0.89, "charge": 0.14}, {"atoms": "Si2–O1", "group": "OH", "length_ang": 1.633, "bond_order": 0.81, "charge": -0.95, "hydrogen_bonds_accepted": 0, "angle_from_the_leaving_atom": 123}, {"atoms": "Si2–F3", "group": "F", "length_ang": 1.671, "bond_order": 0.54, "charge": -0.63, "hydrogen_bonds_accepted": 0, "angle_from_the_leaving_atom": 98}, {"atoms": "Si2–F4", "group": "F", "length_ang": 1.636, "bond_order": 0.59, "charge": -0.6, "hydrogen_bonds_accepted": 0, "angle_from_the_leaving_atom": 117}, {"atoms": "Si2–O10", "group": "OH₂", "length_ang": 2.199, "bond_order": 0.25, "charge": -0.77, "hydrogen_bonds_accepted": 0, "angle_from_the_leaving_atom": 81}]}], "net_reaction": {"about": "That bond's reaction with the neutral reagent, between separate molecules in the continuum with no explicit water, each at 1 mol/L but for water, which is pure. The path's own products may differ from these, as by taking up water. Against eight measured equilibria, ωB97M-V's net reactions are 28 kJ/mol (109%) too favourable for the four in which HF replaces a borate's OH, and 6 (47%) off on average for the rest.", "smiles": "OO + O[Si](F)(F)[GeH3] >> O + O[Si](F)(F)[O][GeH3]", "free_energy_at_25_C_kJ_per_mol": {"ωB97M-V": -471.5, "PBE0-D3(BJ)": -452.7, "r²SCAN-D4": -465.3, "LC-ωPBE-D3(BJ)": -465.0, "CCSD(T)": -481.4, "ωB97M-V in C-PCM": -470.3}, "energy_without_thermal_terms_by_ωB97M-V_kJ_per_mol": -486.0}, "other_saddles_or_held_points": {"about": "These are the structures' own B3LYP-D4 energies, with no thermal terms, above the reactants' complex. None is on the paths above.", "list": [{"between": ["intermediate 1", "an adduct"], "is_a_saddle": true, "energy_kJ_per_mol": 37.5, "changing_bonds_ang": ["Si–O 2.37"]}, {"between": ["intermediate 2", "an adduct"], "is_a_saddle": true, "energy_kJ_per_mol": 69.8, "changing_bonds_ang": ["Si–O 1.89", "O–H 1.47", "O–H 1.20", "O–H 1.05", "O–H 1.46", "O–H 1.22", "O–H 1.05"]}]}, "starts_in_the_search": 8885, "doubts": ["Some of these results are doubtful; see the notes after them."], "series": ["Si–GeH₃, with OH or F on the centre, in which what changes is the number of F groups on the centre", "Si(OH)F₂–GeH₃ with each etchant"], "structures_ang": {"the separate cluster": ["O -0.766 1.639 -0.743", "Si 0.452 0.703 -0.219", "F 1.569 0.578 -1.382", "F 1.257 1.480 0.949", "Ge -0.346 -1.411 0.504", "H -0.629 2.544 -1.069", "H 0.843 -2.242 1.009", "H -1.022 -2.110 -0.685", "H -1.358 -1.182 1.636"], "the reactants' complex": ["O 0.360 -0.932 -0.689", "Si 1.048 0.346 -1.303", "F 2.655 0.364 -1.012", "F 1.034 0.296 -2.936", "Ge 0.169 2.458 -0.649", "O 1.393 -0.324 2.259", "O 1.037 -1.629 1.749", "O -1.094 0.710 2.537", "O -2.083 -0.642 0.387", "O -0.131 -3.185 -2.083", "H -2.619 -0.100 -0.211", "H 0.752 3.596 -1.512", "H -1.364 2.464 -0.810", "H 0.500 2.751 0.827", "H 0.805 -1.421 0.790", "H -1.527 0.272 1.758", "H -1.022 1.644 2.284", "H 0.501 0.094 2.421", "H -1.209 -0.757 -0.079", "H 0.715 -3.650 -2.151", "H 0.080 -2.354 -1.578"], "held point 1": ["O -0.494 1.419 -1.454", "Si -0.921 -0.048 -1.952", "F -1.565 0.174 -3.421", "F -2.192 -0.579 -1.088", "Ge 0.718 -1.766 -2.053", "O 0.547 1.611 0.866", "O 0.815 0.186 1.088", "O -1.618 1.860 2.547", "O 3.305 -0.083 0.329", "O -1.462 -0.790 1.875", "H -0.078 1.548 -0.526", "H 2.082 -1.147 -2.403", "H 0.323 -2.770 -3.153", "H 0.804 -2.494 -0.704", "H -1.412 1.976 3.487", "H -0.560 -0.470 1.528", "H -1.731 0.883 2.426", "H -0.175 1.814 1.515", "H 3.269 -0.393 -0.588", "H -1.992 -0.949 1.079", "H 2.336 0.017 0.602"], "intermediate 1": ["O 0.404 1.159 -1.752", "Si 1.098 -0.350 -1.656", "F 0.926 -0.568 -3.353", "F 2.743 -0.315 -1.837", "Ge -0.126 -2.418 -1.409", "O 2.065 0.655 0.752", "O 1.253 -0.401 0.136", "O -0.607 -0.878 2.061", "O 0.039 2.474 0.672", "O -2.045 1.417 2.027", "H 0.245 1.640 -0.912", "H 0.568 -3.548 -2.214", "H -1.539 -2.278 -2.032", "H -0.340 -2.984 0.015", "H 0.052 -0.744 1.331", "H -1.618 0.520 2.050", "H -1.059 -1.703 1.828", "H 1.401 1.381 0.864", "H 0.131 3.431 0.790", "H -2.824 1.315 1.461", "H -0.770 2.195 1.176"], "saddle 1": ["O -0.340 -1.879 -0.029", "Si -1.470 -0.779 -0.494", "F -2.999 -1.283 -0.106", "F -1.641 -1.382 -2.053", "Ge -1.559 0.742 1.529", "O -1.037 0.771 -1.015", "O -0.597 0.995 -2.574", "O 2.270 0.965 0.626", "O 2.021 0.400 -2.051", "O 1.399 -1.266 1.950", "H 0.230 -1.671 0.756", "H -1.700 -0.147 2.803", "H -0.362 1.684 1.825", "H -2.815 1.656 1.534", "H -1.026 0.216 -2.978", "H 1.537 1.570 0.823", "H 2.173 0.764 -0.340", "H 2.119 -0.555 -2.181", "H 1.083 0.595 -2.304", "H 0.954 -0.954 2.753", "H 1.760 -0.446 1.524"], "the products' complex": ["O -0.592 1.744 -2.355", "Si 0.206 0.991 -1.089", "F -0.535 -0.526 -1.515", "F 0.983 2.492 -0.740", "Ge -0.530 2.227 1.687", "O -0.499 0.921 0.419", "O 2.118 -1.882 0.512", "O 1.701 0.244 -1.309", "O -0.446 -1.548 1.680", "O -1.601 -2.829 -0.571", "H -1.175 1.147 -2.845", "H -1.443 1.634 2.771", "H 0.898 2.446 2.209", "H -1.132 3.496 1.066", "H 1.268 -1.837 1.003", "H 2.024 -1.176 -0.163", "H 2.443 0.851 -1.174", "H -0.910 -2.134 1.046", "H -0.505 -0.662 1.252", "H -1.218 -2.034 -1.000", "H -1.055 -3.566 -0.884"], "intermediate 2": ["O -2.002 -2.265 1.558", "Si -0.997 -1.001 1.104", "F -1.653 -1.125 -0.579", "F -0.401 -0.894 2.702", "Ge -1.715 1.282 1.073", "O -0.332 -0.657 -2.830", "O 0.956 -0.977 -2.262", "O 1.931 1.415 -1.606", "O 2.319 0.707 1.005", "O 0.549 -1.351 0.541", "H -2.546 -2.600 0.830", "H -3.243 1.422 0.853", "H -1.058 2.056 -0.099", "H -1.390 2.090 2.355", "H 1.346 -0.071 -2.077", "H -0.927 -0.787 -2.050", "H 2.782 1.632 -2.016", "H 1.899 1.310 1.638", "H 2.132 1.260 -0.647", "H 1.703 -0.064 0.942", "H 0.647 -1.382 -0.434"], "saddle 2": ["O -0.827 -0.766 1.822", "Si -1.460 -1.399 0.456", "F -2.411 -2.550 1.204", "F -0.523 -2.497 -0.315", "Ge -3.150 -0.322 -0.821", "O 0.398 2.410 1.614", "O 0.951 1.074 1.418", "O 2.176 -0.821 -1.770", "O 3.150 1.060 -0.029", "O -0.191 0.019 -0.648", "H -0.141 -0.020 1.755", "H -3.151 1.194 -0.538", "H -4.566 -0.860 -0.513", "H -2.894 -0.512 -2.332", "H 0.287 0.564 0.060", "H 0.614 2.595 2.543", "H 2.335 -0.515 -2.676", "H 3.882 0.779 0.541", "H 2.346 1.120 0.577", "H 2.629 -0.156 -1.190", "H 0.547 -0.396 -1.160"]}, "notes_on_the_results": {"doubts": ["A side branch leads to intermediate 2, with another of the molecules bound to the centre. By our calculation of a like case, in which that molecule is the etchant, breaking the named bond from there, or one like it, is easier than returning to the path. That rival reaction may well be the main one, and the barrier leaves its branch out.", "The highest point of the climb is held point 1, and no saddle, so the barrier is only a rough one."]}, "run_times": ["search by a learned potential (OrbMol-v2) plus a model of solvation, 4 runs (12 to 21 atoms): 128 to 1,276 s each on 16 vCPUs (AMD EPYC, Intel Xeon).", "convergence of saddles, with the descents to their ends, by B3LYP-D4 in C-PCM water, in PySCF, 6 runs (21 atoms): 199 to 727 s each on 8 vCPUs (AMD EPYC, Intel Xeon).", "relaxation of the lowest candidates by B3LYP-D4 in C-PCM water, in PySCF, 4 runs (21 atoms): 281 to 379 s each on 8 vCPUs (AMD EPYC).", "vibrations by B3LYP-D4 in C-PCM water, in PySCF, 8 runs (21 atoms): 391 to 785 s each on 16 vCPUs (AMD EPYC, Intel Xeon).", "def2-TZVPD single points in PySCF, in four functionals in SMD water, and in ωB97M-V also in C-PCM and a vacuum, 15 runs (3 to 21 atoms): 18 to 808 s each on 4 vCPUs (AMD EPYC, Intel Xeon).", "relaxed scan of a bond by B3LYP-D4 in C-PCM water, in PySCF (21 atoms): 612 s on 8 vCPUs (AMD EPYC).", "search by a learned potential (OrbMol-v2) plus a model of solvation, 4 runs (3 to 10 atoms): 10 to 241 s each on 4 vCPUs (AMD EPYC).", "relaxation of the lowest candidates by B3LYP-D4 in C-PCM water, in PySCF, 6 runs (3 to 12 atoms): 17 to 245 s each on 4 vCPUs (AMD EPYC, Intel Xeon).", "vibrations by B3LYP-D4 in C-PCM water, in PySCF, 6 runs (3 to 12 atoms): 7 to 242 s each on 4 vCPUs (AMD EPYC, Intel Xeon).", "search by a learned potential (OrbMol-v2) plus a model of solvation, with no result as it stopped with an error: 42 s on 16 vCPUs (Intel Xeon)."]}